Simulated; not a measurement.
{"compound": "Co2Cu4(dmae)4(acac)2(OH)2Cl4", "formula": "C26H56Cl4Co2Cu4N4O10", "g_per_mol": 1098.6, "ligands_with_charges_guessed_from_their_bond_lengths": {"dmae": "CN(C)CC[O-], bound by 1 N and 1 O to 3 metal atoms", "acac": "CC(=O)C=C(C)[O-], bound by 2 O", "OH": "[OH-], bound by 1 O to 3 metal atoms", "Cl": "[Cl-], bound by 1 Cl"}, "crystal": "The start is a measured structure (at 100 K, Hamid et al., 2006, doi:10.1021/ic060119u; COD 4332200). As it's used here, it's in P2_1/c and is made of molecules, with 2 C26H56Cl4Co2Cu4N4O10 in a primitive cell.", "method": "Plane-wave PAW DFT in VASP 6.6.1, at 520 eV, without spin–orbit coupling. rev-vdW-DF2 relaxed the crystal, with its cell and in its starting symmetry unless a mode at Γ proved clearly unstable, and the free molecule. r²SCAN-D4, r²SCAN+rVV10 and, in all but the dearest crystals, PBE0-D4 are single points on those structures. The compound is taken to stay this crystal and to evaporate whole: melting, other crystal forms, the loss of a ligand and decomposition weren't calculated, so a value doesn't show that it can be sublimed. Each molecule is in a cube that keeps it over 9 Å from its images, with a dipole correction. The crystal's k-mesh is 2×2×1 for its energies, in a primitive cell of 10.6×10.6×19.4 Å, and repeats over at least 10.5 Å for its relaxation. This crystal has no PBE0-D4, as it would probably have taken over 10 hours on the one machine of 32 CPUs that a run has. No larger or smaller molecule was tried in the vapour.", "known_errors": ["In a check against measurements, rev-vdW-DF2 met our marks for enthalpies and temperatures, but missed our mark for changes between like compounds. They're mostly halides, carbonyls, cyclopentadienyls and β-diketonates, with no amide or alkoxide. Some vibrations, single points and gases' shapes were redone after its first scores.", "On 69 measured crystals the enthalpy's mean error was 13% in rev-vdW-DF2, 13% in r²SCAN-D4, 19% in r²SCAN+rVV10 and 11% in PBE0-D4, with biases of +8%, +3%, +17% and +3%. Part of that is the measurements', as two of one compound differ by 13% on average, in the 39 that have several. In rev-vdW-DF2 the change between 92 like pairs was off by 14 kJ/mol (81% of its mean size), with the right sign in 40 of the 53 changes of 10 kJ/mol or more.", "On 29, the kelvins at which a measured pressure is reached were off by 8%, 12%, 8% and 12%, in that order of methods, and the pressures by a mean 1.0, 1.6, 1.0 and 1.7 powers of ten. For the 16 metal-organics, hypothetical packings included, log10 of the calculated pressure over the measured one averaged +1.2, +1.9, +0.1 and +2.4, and 9 M(acac)3's entropies of sublimation were 12 to 20% too high, which r²SCAN+rVV10's high enthalpies offset.", "Hypothetical packings were off by 24% in 25 enthalpies and 15% in 6 temperatures, in rev-vdW-DF2. The worst temperature, ZrBr4's, was off by -44%.", "A second DFT program, our DFT code, repeated 44 early crystals' static energies on the same structures. It differed by a mean 1.5% in r²SCAN+rVV10, but was always lower in rev-vdW-DF2: by 4 to 7% for compounds with carbon, and by up to 18% for halides.", "In small crystals, 680 eV (six tested) or finer grids (five) moved the static energies by 0.6% at most. Another 3 Å on the least vacuum and the mesh's least repeat (eleven) moved them by up to 0.3%, or 2% in SbI3. A larger cell for the vibrations moved six crystals' entropies by up to 1.6%, and their lowest optical modes by up to 7%, but in 39 whose first cell had forces of over 0.04 eV/Å it moved the entropy by up to 6%, and in 17 of those a low mode by 10 to 58%. ", "For a random 30 early molecules of over 35 atoms, a longer search of the gas's shapes, from another seed, gained at most 0.6 kJ/mol (0.3% of the static energy). "], "spin": {"net_unpaired_electrons": "8 (partly opposed)", "about": "The lowest that a first search found in r²SCAN, for the molecule in its starting shape. It's held in both phases, with the crystal's molecules parallel. The others may differ in a metal's own spin, and so needn't be a ladder of couplings. But in rev-vdW-DF2 a metal lost part of its moment in that state, so both phases' energies, and the free molecule's structure, are of the state with 10 unpaired electrons instead. The crystal wasn't relaxed again. A second search started with some metals' moments reversed or lowered, and the others are the lowest from both. It found a state with 2 net unpaired electrons 4.5 kJ/mol under the first search's lowest (1.8% of the first static energy), but nothing else was calculated in that state.", "others_in_kJ_per_mol_above_it": {"2 (partly opposed)": -4, "4 (partly opposed)": -4, "6 (partly opposed)": -3, "0 (opposed spins)": 0, "10": 3, "12": 276, "0": 306, "14": 518}}, "sublimation": [{"change": "Co2Cu4(dmae)4(acac)2(OH)2Cl4, crystal → Co2Cu4(dmae)4(acac)2(OH)2Cl4, gas", "static_energy_kJ_per_mol": {"rev-vdW-DF2": 251.1, "r²SCAN-D4": 233.6, "r²SCAN+rVV10": 260.8, "range": "27.2 kJ/mol, 11% of their mean size"}, "enthalpy_at_298_K_kJ_per_mol_guessed_as_2RT_less": {"rev-vdW-DF2": 246.1, "r²SCAN-D4": 228.6, "r²SCAN+rVV10": 255.9, "range": "27.3 kJ/mol, 11% of their mean size"}}], "parts_of_the_first_static_energy_kJ_per_mol": {"the_D4_term_of_r²SCAN-D4": 124.4}, "in_rev-vdW-DF2": {"mean_bonds_Å": {"measured": {"Cu–Cl": 2.239, "Co–O": 2.088, "Cu–N": 2.018, "Cu–O": 2.034, "Cu to Cu (bridged, and perhaps no bond)": 2.882}, "relaxed_crystal": {"Cu–Cl": 2.255, "Co–O": 2.044, "Cu–N": 2.043, "Cu–O": 2.093, "Cu to Cu (bridged, and perhaps no bond)": 2.946}, "gas": {"Cu–Cl": 2.229, "Co–O": 2.051, "Cu–N": 2.057, "Cu–O": 2.097, "Cu to Cu (bridged, and perhaps no bond)": 2.955}}, "crystal": {"density_g_per_cm3": 1.691, "short_contacts_between_molecules_Å": {"Cl···H": 2.63, "C···H": 2.67, "H···H": 2.23}, "space_group": "P2_1/c", "hall_symbol": "-P 2ybc", "cell_Å_and_degrees": [10.597, 10.643, 20.613, 90.0, 111.856, 90.0], "fractional_sites": "Cu 0.7197 0.0688 0.8694; Cu 0.9955 0.1574 0.8902; Co 0.9984 0.8838 0.9625; Cl 0.5595 0.2025 0.8751; Cl 0.8675 0.2745 0.7977; O 0.8878 0.7236 0.9508; O 0.1203 0.7953 0.9211; O 0.8654 0.1695 0.9399; O 0.8731 0.9586 0.8718; O 0.1023 0.0511 0.9754; N 0.5983 0.9489 0.7942; N 0.1658 0.1468 0.8669; C 0.0116 0.5945 0.9000; C 0.9047 0.6198 0.9232; C 0.1151 0.6799 0.9025; C 0.8025 0.5179 0.9182; C 0.2300 0.6377 0.8812; C 0.4762 0.9047 0.8059; C 0.5559 0.0179 0.7269; C 0.6872 0.8401 0.7943; C 0.2214 0.2762 0.8774; C 0.1376 0.1051 0.7944; C 0.2604 0.0572 0.9177; C 0.8304 0.8866 0.8089; C 0.2438 0.0650 0.9876; H 0.0143 0.5005 0.8792; H 0.7012 0.5597 0.9059; H 0.8312 0.4727 0.9700; H 0.7987 0.4461 0.8791; H 0.3274 0.6620 0.9232; H 0.2243 0.6893 0.8337; H 0.2271 0.5364 0.8708; H 0.4147 0.9864 0.8081; H 0.4149 0.8417 0.7632; H 0.5076 0.8544 0.8561; H 0.4991 0.9544 0.6834; H 0.4911 0.0971 0.7292; H 0.6457 0.0555 0.7190; H 0.6903 0.7782 0.8377; H 0.6428 0.7879 0.7445; H 0.3197 0.2787 0.8702; H 0.1471 0.3380 0.8394; H 0.2366 0.3085 0.9306; H 0.0605 0.1670 0.7582; H 0.2315 0.1084 0.7829; H 0.0993 0.0080 0.7876; H 0.2319 0.9619 0.8969; H 0.3664 0.0768 0.9229; H 0.8347 0.9463 0.7656; H 0.8996 0.8065 0.8146; H 0.2791 0.1559 0.0143; H 0.3032 0.9883 0.0217; H 0.8234 0.2518 0.9395"}, "gas": {"Co2Cu4(dmae)4(acac)2(OH)2Cl4": {"search": "The learned potential OrbMol-v2 relaxed 24 shaken starts, with any groups turned, and no other isomer tried. DFT relaxed the shape that it has in the crystal's start, and the potential's lowest. The first ended lower, by 0.6 kJ/mol.", "ligand_atoms_at_bonding_distance": "Cu has 1 Cl and 1 N and 2 O (×2); Co has 6 O (×2); Cu has 1 Cl and 1 N and 3 O (×2)", "dipole_D": 0.0, "structure_Å": "Cu 1.633 -1.350 2.459; Cu -1.633 1.350 -2.459; Cu -1.212 -1.787 1.793; Cu 1.212 1.787 -1.793; Co 0.587 -1.043 -0.813; Co -0.587 1.043 0.813; Cl 2.333 -0.178 4.231; Cl -2.333 0.178 -4.231; Cl -0.982 -2.916 3.691; Cl 0.982 2.916 -3.691; O 2.427 -1.259 -1.687; O -0.060 -2.599 -1.959; O -2.427 1.259 1.687; O 0.060 2.599 1.959; O -0.040 -0.273 2.341; O 0.040 0.273 -2.341; O 0.994 -2.207 0.767; O -0.994 2.207 -0.767; O -1.262 -0.757 0.048; O 1.262 0.757 -0.048; N 3.143 -2.753 2.403; N -3.143 2.753 -2.403; N -2.758 -2.879 0.996; N 2.758 2.879 -0.996; C 1.592 -2.330 -3.656; C -1.592 2.330 3.656; C 2.566 -1.647 -2.905; C 0.350 -2.782 -3.160; C -2.566 1.647 2.905; C -0.350 2.782 3.160; C 3.882 -1.293 -3.558; C -0.597 -3.508 -4.080; C -3.882 1.293 3.558; C 0.597 3.508 4.080; C 4.488 -2.202 2.648; C 2.801 -3.729 3.462; C -4.488 2.202 -2.648; C -2.801 3.729 -3.462; C 3.065 -3.356 1.045; C -3.065 3.356 -1.045; C -3.962 -2.476 1.754; C -2.560 -4.337 1.100; C 3.962 2.476 -1.754; C 2.560 4.337 -1.100; C -2.847 -2.470 -0.433; C 2.847 2.470 0.433; C 1.615 -3.477 0.614; C -1.615 3.477 -0.614; C -2.522 -0.996 -0.586; C 2.522 0.996 0.586; H 1.835 -2.570 -4.691; H -1.835 2.570 4.691; H 4.707 -1.484 -2.857; H 3.884 -0.213 -3.787; H 4.052 -1.844 -4.492; H -1.404 -2.806 -4.355; H -1.057 -4.356 -3.551; H -0.109 -3.860 -4.998; H -4.707 1.484 2.857; H -3.884 0.213 3.787; H -4.052 1.844 4.492; H 1.404 2.806 4.355; H 1.057 4.356 3.551; H 0.109 3.860 4.998; H 4.501 -1.714 3.631; H 5.246 -3.007 2.611; H 4.720 -1.452 1.879; H 3.521 -4.571 3.453; H 2.838 -3.219 4.433; H 1.782 -4.109 3.314; H -4.501 1.714 -3.631; H -5.246 3.007 -2.611; H -4.720 1.452 -1.879; H -3.521 4.571 -3.453; H -2.838 3.219 -4.433; H -1.782 4.109 -3.314; H 3.573 -2.669 0.349; H 3.590 -4.333 1.030; H -3.573 2.669 -0.349; H -3.590 4.333 -1.030; H -4.855 -2.996 1.356; H -3.820 -2.738 2.810; H -4.108 -1.391 1.669; H -2.450 -4.610 2.157; H -3.420 -4.873 0.655; H -1.644 -4.614 0.560; H 4.855 2.996 -1.356; H 3.820 2.738 -2.810; H 4.108 1.391 -1.669; H 2.450 4.610 -2.157; H 3.420 4.873 -0.655; H 1.644 4.614 -0.560; H -2.091 -3.041 -0.991; H -3.852 -2.708 -0.837; H 2.091 3.041 0.991; H 3.852 2.708 0.837; H 1.075 -4.225 1.229; H 1.564 -3.803 -0.441; H -1.075 4.225 -1.229; H -1.564 3.803 0.441; H -3.281 -0.343 -0.115; H -2.466 -0.756 -1.665; H 3.281 0.343 0.115; H 2.466 0.756 1.665; H -0.167 0.045 3.260; H 0.167 -0.045 -3.260"}}}, "doubts": ["Some of these results are doubtful; see the notes after them."], "notes_on_the_results": {"doubts": ["The crystal has no vibrations. They're left out, along with its gas's.", "Free Co2Cu4(dmae)4(acac)2(OH)2Cl4 has no vibrations. They weren't calculated with its spins parallel, for their cost."]}, "run_times": ["r²SCAN single point on a molecule, to choose its spin, in VASP, 26 runs (106 atoms): 301 to 4,278 s each on 32 vCPUs (AMD EPYC, Intel Xeon).", "rev-vdW-DF2 relaxation of a crystal and its cell in VASP (212 atoms): 5,349 s on 32 vCPUs (AMD EPYC).", "rev-vdW-DF2 force constants of a crystal by finite differences in VASP, 36 runs (212 atoms): 2,929 to 21,204 s each on 32 vCPUs (AMD EPYC, Intel Xeon).", "phonons and free energies from the force constants, in Phonopy, 2 runs (212 atoms): 7 s each on 4 vCPUs (Intel Xeon).", "single points on a crystal, up to r²SCAN+rVV10, in VASP, 2 runs (212 atoms): 1,749 to 5,524 s each on 32 vCPUs (AMD EPYC).", "rev-vdW-DF2 single point on a molecule in its crystal's shape, in VASP (106 atoms): 3,710 s on 32 vCPUs (AMD EPYC).", "a search of a molecule's shapes, with the learned potential OrbMol-v2 (106 atoms): 314 s on 8 vCPUs (AMD EPYC).", "rev-vdW-DF2 relaxation of a molecule in VASP, 2 runs (106 atoms): 4,681 to 7,724 s each on 32 vCPUs (Intel Xeon).", "single points on a molecule, up to r²SCAN+rVV10, in VASP (106 atoms): 2,482 s on 32 vCPUs (AMD EPYC)."]}